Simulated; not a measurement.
{"formula": "SrCu3Sb2", "space_group": "C2/m", "property": "Bader charges", "method": {"name": "r²SCAN, with Bader's analysis of the density", "program": "our DFT code", "known_error": "In our tests on over 100 crystals, our DFT code's and VASP's mean charges of an element differed by 0.01 e in the median, and by about 0.3 e at most, in perchlorates, where our DFT code's match a calculation with all the electrons."}, "notes": ["A Bader charge is not an oxidation state: in a salt it's usually smaller, and in an alloy it also counts how the atoms share the space.", "Our own script averages the atoms' charges, and gives any maximum of the density on a bond between two like atoms of a non-metal or metalloid to those atoms.", "Electrons between the atoms, as in an electride, count as an atom's unless the density has a maximum there.", "The values leave out spin–orbit coupling."], "values": {"mean_charges_e": {"Sr": 1.4, "Cu": -0.01, "Sb": -0.69}, "mean_basin_volumes_Å3": {"Sr": 20.3, "Cu": 14.5, "Sb": 31.5}}, "structure": {"cell": {"a": 16.313, "b": 4.291, "c": 7.954, "beta": 114.3}, "sites": [["Sr", "4i", 0.145, 0, 0.0708], ["Cu", "4i", 0.0363, 0, 0.3943], ["Cu", "4i", 0.3044, 0, 0.532], ["Cu", "4i", 0.4168, 0, 0.3895], ["Sb", "4i", 0.192, 0, 0.6864], ["Sb", "4i", 0.4777, 0, 0.79]], "relaxed_in": "r²SCAN", "starting_structure": "a calculated one from the Alexandria database"}, "ground_state": {"method": "r²SCAN", "program": "our DFT code", "energy_above_hull_meV_per_atom": 37, "magnetic_order": "none"}, "run_times": {"this_property": ["Our DFT code, r²SCAN single point with Bader charges (12 atoms, 384 k-points): 30 s on 16 vCPUs (AMD EPYC)."]}}